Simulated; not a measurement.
{"formula": "AuNb(PO4)2", "space_group": "C2/m", "property": "orbital make-up of the electronic states", "method": {"name": "r²SCAN, with Löwdin's projections of the states", "program": "our DFT code", "known_error": "In our tests on 61 crystals, our DFT code and VASP agreed within 0.05 eV on a centre and 1 point on a share nine times in ten, but another choice of orbitals often changes a share by 10 to 60% of itself, and typically moves a centre by 0.1 eV, or by 0.3 for an early metal's d and 0.7 for a metal's p."}, "notes": ["Our DFT code projects the states on free atoms' orbitals, made orthogonal by Löwdin's method, and our own script averages over energy, so counts and shares are approximate.", "A shell's centre is the mean energy of the middle 80% of its filled states, over all its element's atoms, and its marks are the means around their 10% and 90% points. Its count includes its share of the bonds, so a formally empty shell has one too.", "What a shell has below the lowest energy that is counted, as in the 2s bands of N, O and F, is left out, so its count can be short.", "Energies are from the valence-band top, and states are counted down to −12 eV. A shell may have gaps between its marks, so its centre is a mean and needn't be a level. Weight in a distant band can pull a mark far out, and the centre too.", "The shares of the highest filled and the lowest empty state are means over any states that are degenerate with them. Those within 0.3 eV can differ, since a flatter band nearby can outweigh that state.", "The rest of the states lies in shells that aren't named, such as most elements' outer s, or in no orbital, as between the atoms. Most metals' empty p shells aren't projected on, so their neighbours' counts and shares take in part of that weight.", "These states are calculated without spin–orbit coupling, which would split Au 5d.", "The remaining notes are on the crystal's structure and ground state.", "In our tests on compounds of Rh, Ir, Pd, Pt or Au with oxygen or a halogen, the gap in r²SCAN was typically 30 to 50% narrower than HSE06's, which may itself be too wide.", "With spin–orbit coupling a gap in r²SCAN is usually too narrow, so it needn't be nearer the real one than the gap without."], "structure": {"cell": {"a": 8.915, "b": 5.263, "c": 8.488, "beta": 103.99}, "sites": [["Au", "2a", 0, 0, 0], ["Nb", "2c", 0, 0, 0.5], ["P", "4i", 0.2963, 0, 0.2965], ["O", "4i", 0.1764, 0, 0.4017], ["O", "4i", 0.2245, 0, 0.118], ["O", "8j", 0.0998, 0.2649, 0.6534]], "relaxed_in": "r²SCAN", "starting_structure": "a calculated one from the Alexandria database"}, "values": {"filled_shells": {"Au 5d": {"electrons_per_atom": 9.5, "centre_eV": -0.86, "lower_mark_eV": -3.6, "upper_mark_eV": -0.1}, "Nb 4d": {"electrons_per_atom": 2.5, "centre_eV": -6.2, "lower_mark_eV": -9.9, "upper_mark_eV": -3.4}, "P 3p": {"electrons_per_atom": 1.0, "centre_eV": -6.69, "lower_mark_eV": -8.6, "upper_mark_eV": -3.5}, "O 2p": {"electrons_per_atom": 5.0, "centre_eV": -4.5, "lower_mark_eV": -8.3, "upper_mark_eV": -2.1}}, "shares_within_0.3_eV_of_the_valence_band_top_percent": {"Au 5d": 59, "O 2p": 23, "P 3p": 1, "Nb 4d": 1, "the rest": 16}, "shares_within_0.3_eV_of_the_conduction_band_bottom_percent": {"Nb 4d": 71, "O 2p": 16, "P 3p": 6, "the rest": 7}, "shares_of_the_highest_filled_state_percent": {"Au 5d": 58, "O 2p": 23, "P 3p": 1, "the rest": 19}, "shares_of_the_lowest_empty_state_percent": {"Nb 4d": 72, "O 2p": 12, "P 3p": 8, "Au 5d": 1, "the rest": 7}}, "ground_state": {"method": "r²SCAN", "program": "our DFT code", "energy_above_hull_meV_per_atom": 30, "magnetic_order": "none"}, "run_times": {"this_property": ["Our DFT code, r²SCAN single point with density of states (12 atoms, 108 k-points, 1,183-point k-mesh for the density of states): 19 s on 16 vCPUs (AMD EPYC)."]}}